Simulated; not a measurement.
{"formula": "MgCdS2", "space_group": "R3m", "property": "large polarons", "method": {"name": "r²SCAN, by Fröhlich's model and Feynman's solution of it, from the band masses, the Born charges and the vibrations at Γ", "program": "dft", "known_error": "In our tests on six simple semiconductors and halides, the electrons' coupling lay within 20% of the value that follows from measurements in five (listed by Devreese, arXiv:cond-mat/0004497) and was half of it in CuCl (whose measured phonon we took from memory), and holes, edges of d or f bands and compounds of Pb, Bi or Po weren't tested."}, "notes": ["Masses are in electron masses, at the polar phonons' energy from each band edge, and α is the Fröhlich coupling. The model leaves out short-range forces, which can trap a carrier whatever its α.", "The remaining notes are on the crystal's structure and ground state.", "The gap in r²SCAN is typically 20 to 30% too narrow, by our tests."], "values": {"electron_frohlich_coupling": 0.741, "electron_polaron_binding_meV": 32, "electron_polaron_mass_m_e": 0.25, "hole_frohlich_coupling": 1.57, "hole_polaron_binding_meV": 68, "hole_polaron_mass_m_e": 1.3, "mean_longitudinal_polar_phonon_meV": 42}, "structure": {"cell": {"a": 4.082, "c": 19.971}, "sites": [["Mg", "3a", 0, 0, 0], ["Cd", "3a", 0, 0, 0.4981], ["S", "3a", 0, 0, 0.3707], ["S", "3a", 0, 0, 0.8775]], "relaxed_in": "r²SCAN", "starting_structure": "a calculated one from the Alexandria database"}, "ground_state": {"method": "r²SCAN", "program": "dft", "energy_above_hull_meV_per_atom": 20, "magnetic_order": "none"}, "notes_on_the_results": {"notes": ["ε∞ is 4.53 and ε₀ is 7.48, and 1/ε∞ − 1/ε₀, as a mean over directions, is 0.0871. The longitudinal polar modes that screen most lie between 33 and 49 meV.", "Electrons, at Γ: the conductivity mass is 0.22, and α uses ⟨√m⟩² = 0.22. Summed over the polar modes, α is 0.74, and with a mean phonon of 42 meV the length √(ħ/2mω) is 20.2 Å. The polaron is bound by 31.7 meV, and its mass is 0.25.", "Holes, at Γ: the conductivity mass is 0.95, and α uses ⟨√m⟩² = 0.99, over 2 bands. Summed over the polar modes, α is 1.57, and with a mean phonon of 43 meV the length √(ħ/2mω) is 9.5 Å. The polaron is bound by 68.0 meV, and its mass is 1.3. With the band's anisotropy, the coupling is taken to add to the polaron's mass as α = 1.82 would in a round band. The bands' mixing, which is left out, would make the polaron heavier. By direction and band, the masses run from about 0.22 to 7.8 or more, so one mass stands for them only roughly."]}, "run_times": {"this_property": ["r²SCAN DFPT Γ-point phonons, permittivity and Born charges with their ground state (4 atoms, 196 k-points, further k-points of its own for the field's response): 41 s on 4 vCPUs (AMD EPYC).", "r²SCAN single point with band energies (4 atoms, 108 k-points, bands at 56 k-points): 6 s on 4 vCPUs (AMD EPYC).", "Together these used 3.1 vCPU-minutes."]}}